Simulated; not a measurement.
{"formula": "VSiO(PO4)2", "space_group": "P4/ncc", "property": "surface energy and band edges", "of": {"face": "(2 1 0)", "termination": "O (out of O3P), with O (out of O3P) at 0.72 Å, OP (out of O3P) at 1.17 Å, V2O2 (out of V2Si2O2) at 1.29 Å, 2 O (out of O3P) at 1.94 Å, half a plane of O at 2.31 Å, OP (out of O3P) at 2.61 Å, O3P at 3.14 Å, 2 Si (out of V2Si2O2) at 3.25 Å, 2 O (out of O3P) at 3.35 Å, O2P (out of O3P) at 3.91 Å, 4 O at 4.22 Å, O2P (out of O3P) at 4.57 Å and O3P at 5.09 Å beneath it as cut"}, "method": {"name": "r²SCAN+U (U = 1 eV on V) on a slab", "program": "dft"}, "notes": ["The cut isn't flat, but goes round some atoms.", "The cut breaks 7.5 V–O (1.98 Å) bonds per nm², for the two new faces together.", "In the slab, the orbitals that have a U started from the crystal's own filling. The free atoms were slightly shaken. The outer ions' other fillings weren't searched, and one may lie lower.", "The slab is bare and stoichiometric. A learned potential (PET-OMat) chose its cut and starting positions, from which r²SCAN+U relaxed it, with its middle held.", "The remaining notes are on the crystal's structure and ground state.", "r²SCAN+U can choose the wrong magnetic order, or give one to a crystal that really has none.", "A U can give moments to a compound with one d electron that really has none, as it does the metal SrVO₃, and VO₂, whose ions really pair."], "caution": "Some of these results are doubtful; see the notes after them.", "structure": {"origin_choice": 2, "cell": {"a": 8.739, "c": 8.151}, "sites": [["V", "4c", 0.25, 0.25, 0.1445], ["Si", "4b", 0.75, 0.25, 0], ["P", "8f", 0.0706, 0.9294, 0.25], ["O", "4c", 0.25, 0.25, 0.4489], ["O", "16g", 0.0886, 0.0963, 0.6902], ["O", "16g", 0.1094, 0.6905, 0.6115]], "relaxed_in": "r²SCAN+U (U = 1 eV on V)", "starting_structure": "a measured one from the Crystallography Open Database", "slab": {"atoms": 156, "thickness_A": 11.7, "surface_cell": {"a": 8.15, "b": 19.54, "gamma": 90.0}}}, "values": {"surface_energy_J_per_m2": null, "ionisation_energy_eV": null, "electron_affinity_eV": null}, "ground_state": {"method": "r²SCAN+U", "program": "dft", "energy_above_hull_meV_per_atom": 6, "magnetic_order": "antiferromagnetic", "kind_of_order_is_decided_in_this_method": false}, "notes_on_the_results": {"notes": ["The slab, or the cell that it's set against, may not have kept the crystal's state of spins and orbitals, since the slab has under a quarter of that cell's gap. So its figures are unreliable, and none is given as a value.", "The remaining notes are on the crystal's structure and ground state.", "The magnetic order is undecided, since the lowest states are too close to rank with confidence.", "The gap depends on the order: in r²SCAN+U and on the same k-points, another state, with a net moment of 1.0 μB per formula unit, has a gap that is 0.11 eV narrower."], "on_the_method": {"known_error": "None applies, since it gives no value."}}, "run_times": {"this_property": ["The learned potential PET-OMat, first guess at the structure, which DFT may not use (52 atoms): 9 s on 4 vCPUs (AMD EPYC).", "The learned potential PET-OMat, screening and relaxations of candidate slabs, 6 runs: from 8 s (at most 96 atoms) to 18 min (at most 200 atoms, 9 faces) on 16 vCPUs (AMD EPYC), summing to 33 min.", "r²SCAN+U relaxation in a fixed cell, 9 runs (spin-polarised): from 74 s (52 atoms, 3×3×3 k-mesh, 6 steps) to 11 min (156 atoms, 6 k-points, cell with vacuum, 9 steps) on 16 vCPUs, summing to 44 min.", "r²SCAN+U relaxation in a fixed cell (156 atoms, 10 k-points, spin-polarised, cell with vacuum, 7 steps): 11 min on 32 vCPUs (AMD EPYC).", "r²SCAN+U single point, 13 runs (spin-polarised): from 21 s (52 atoms, 24 k-points) to 16 min (156 atoms, 21 k-points, cell with vacuum) on 16 vCPUs (AMD EPYC), summing to 50 min.", "r²SCAN+U single point (156 atoms, 35 k-points, spin-polarised, cell with vacuum): 17 min on 32 vCPUs (AMD EPYC).", "r²SCAN+U single point with band energies, 3 runs (spin-polarised): from 21 s (52 atoms, 3×3×3 k-mesh, bands at 1 k-point) to 11 min (156 atoms, 12 k-points, bands at 17 k-points, cell with vacuum) on 16 vCPUs (AMD EPYC), summing to 19 min.", "HSE06 single point with band energies (52 atoms, 3×3×3 k-mesh, bands at 2 k-points, spin-polarised): 97 s on 32 vCPUs (AMD EPYC).", "HSE06 single point (104 atoms, 4 k-points, spin-polarised, cell with vacuum): 1.7 h on 32 vCPUs (AMD EPYC).", "Together these used 111 vCPU-hours.", "These runs were for 4 cuts of its faces together."]}}